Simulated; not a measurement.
{"material": "amorphous ZrSiO₄", "defect": "Y in place of Zr", "method": "These results are calculated by density functional theory, in the hybrid HSE06 unless a key names another functional. The film is modelled by 6 periodic cells, with no surface, which were chosen from 8 for a low energy, a wide gap and few dangling bonds. First the learned potential PET-MAD-S 1.6 quenched them from the melt at about 70 K/ps, with springs to keep hot anions from pairing. r²SCAN then aged each by keeping whichever of over 100 local disturbances lowered it, and r²SCAN+rVV10 relaxed it to zero stress. Plain r²SCAN then relaxed its atoms once more. Each site is a random Zr atom of a cell. The film only relaxes about the defect, and isn't melted or annealed with it, so an impurity that was there during growth may be bonded otherwise. Our plane-wave PAW DFT code relaxed each charge at fixed volume and spin, first in r²SCAN (500 eV) from distorted starts and from the neighbouring charges' structures, and then in HSE06 (450 eV) from the best of those, at Γ. Spin–orbit coupling and zero-point motion are left out. Charged cells have Kumagai and Oba's correction, and vertical levels that of Gake et al., both in our own code, with the film's dielectric constants from perturbation theory in r²SCAN, at Γ in one to three of its cells.", "known_error": "In our tests, mostly on vacancies, H and main-group guests in oxides and nitrides, a site's thermodynamic level in HSE06 moved by 0.05 eV in VASP at the same structures (root mean square), by 0.2 in a cell four times as large, and by 0.2 with 60% more starts, which moved a mean of six sites by 0.1. Most hardly moved, and a few by 1 eV or more. Those starts moved HSE06's vertical levels by 0.4 eV, and formation energies in both HSE06 and r²SCAN by 0.2, apart from two sites in Si₃N₄. Where we compared them, HSE06's gaps of such cells lay from about 1.5 eV under measured ones (SiO₂ and AlN) to about 1 over (Nb₂O₅), so whether a level near an edge is in a real film's gap isn't settled.", "check_against_measurements": "In HSE06, eleven vertical levels in amorphous oxides were 0.9 eV from measured absorption, photoemission and detrapping energies (root mean square), which misses our bar of 0.6, though an absorption also has the attraction that these leave out. The error in a change was 1.2 eV, against 2.1 for predicting none. HSE06's thermodynamic levels in two silicate glasses failed against redox potentials in melts: under 80% of pairs were in order, and changes were worse than predicting none. A melt compensates each charge and these cells don't, and the errors follow the defect's charge, by about 1 eV for each unit.", "definitions": "A level is the Fermi level at which two relaxed charges are equal in energy, whatever barrier lies between them. A vertical level keeps the atoms of its first charge, and has no attraction between electron and hole. Each method's edges are its own highest filled and lowest empty levels of the same cell with nothing added. They can be tail states, and they and the film's own traps can lie on the miscoordinated atoms that a fast quench leaves. U is the level at which a charge gains an electron less that at which it loses one. It is given only at sites where every carrier is on or beside the defect, and the spin on the Y changes in both steps with no bond between anions made or broken, so its mean needn't be the difference of the mean levels. A carrier counts as spread if under about half of it lies in a sphere of 15 atoms' volume. So small a cell can't hold a shallow, hydrogen-like state. A state with no unpaired electron is spin-restricted. Each method has its own state of each charge, which is the lowest that it found, except that one with a spread carrier has to be 0.7 eV lower to count, and one with a carrier trapped elsewhere 0.5 eV. Charges that weren't tried can be lower, as the film itself can trap further carriers. A bond is any contact within 0.45 Å of the covalent radii's sum that no third atom bridges at over 80°. Formation energies have the Fermi level at the method's own valence edge, and exchange atoms with hcp Y and ω-Zr. They leave out what the glass itself gained, where undoing the defect shows a gain. If the Y held all the change, its formal valence would be the charge plus 4. An atom's spin or share is that in its Voronoi cell.", "charges_tried": ["0", "−1"], "site": "5 of 6", "place_angstrom": [3.76, 9.4, 2.48], "bonds_of_the_Zr_that_was_there_in_r2scan": "O at 1.93, O at 1.99, O at 2.05, O at 2.10, O at 2.23 Å", "the_host_cells_atoms_by_number_of_bonds_in_r2scan": {"O": {"2": 34, "3": 36, "4": 2}, "Si": {"4": 16, "5": 2}, "Zr": {"5": 5, "6": 8, "7": 3, "8": 2}}, "structure_before_relaxing_made_from_the_r2scan_host": {"lattice_angstrom": [[11.803, -0.205, 0.02], [-0.202, 11.29, 0.054], [0.018, 0.055, 11.088]], "positions_angstrom": {"O1": [4.84, 5.66, 4.87], "O2": [3.04, 10.7, 7.77], "O3": [6.92, 8.67, 2.44], "O4": [7.75, 3.06, 1.81], "O5": [8.9, 2.7, 4.24], "O6": [6.62, 10.91, 5.34], "O7": [11.42, 4.5, 10.16], "O8": [1.6, 6.0, 0.35], "O9": [10.36, 0.57, 4.8], "O10": [9.71, 6.46, 0.41], "O11": [6.8, 9.79, 11.01], "O12": [1.65, 3.48, 7.23], "O13": [2.8, 0.0, 2.19], "O14": [5.56, 0.78, 7.35], "O15": [2.53, 6.04, 6.78], "O16": [4.6, 2.65, 2.06], "O17": [0.1, 8.46, 0.09], "O18": [9.66, 9.51, 0.78], "O19": [3.45, 1.85, 8.62], "O20": [-0.08, 5.3, 6.83], "O21": [6.94, 4.26, 6.98], "O22": [9.38, 7.53, 2.69], "O23": [0.31, 4.27, 1.89], "O24": [11.56, 6.36, 2.24], "O25": [3.39, 4.48, 8.83], "O26": [10.3, 9.24, 7.21], "O27": [2.0, 6.81, 2.85], "O28": [7.68, 6.57, 7.93], "O29": [9.44, 4.84, 2.73], "O30": [5.14, 10.77, 2.9], "O31": [6.4, 9.01, 8.49], "O32": [1.45, 2.07, 1.13], "O33": [4.17, 3.37, 6.58], "O34": [1.29, 8.64, 7.42], "O35": [7.67, 7.07, 4.68], "O36": [1.55, 6.72, 8.95], "O37": [10.91, 10.2, 9.64], "O38": [3.96, 11.21, 5.28], "O39": [0.97, 7.35, 5.25], "O40": [2.26, 9.11, 3.93], "O41": [5.67, 1.91, 4.82], "O42": [4.54, 7.78, 3.48], "O43": [0.74, 11.01, 5.52], "O44": [7.66, 1.37, 10.82], "O45": [4.85, 11.05, 9.63], "O46": [0.52, 0.98, 3.12], "O47": [11.47, 2.11, 9.38], "O48": [3.8, 9.2, 0.56], "O49": [2.64, 4.49, 2.29], "O50": [7.05, 4.51, 3.92], "O51": [8.62, 11.03, 8.54], "O52": [10.36, 7.45, 4.99], "O53": [7.32, 6.33, 1.58], "O54": [0.27, 10.95, 0.82], "O55": [6.78, 4.69, 9.61], "O56": [3.39, 8.17, 6.28], "O57": [9.96, 2.01, 0.9], "O58": [9.12, 4.36, 8.5], "O59": [11.32, 9.68, 3.53], "O60": [10.05, 2.44, 6.69], "O61": [8.86, 8.61, 9.33], "O62": [8.16, 0.5, 2.21], "O63": [6.96, 7.34, 10.33], "O64": [5.2, 5.21, 2.16], "O65": [3.73, 7.69, 8.8], "O66": [4.67, 6.9, 11.0], "O67": [8.72, 9.48, 4.32], "O68": [11.48, 2.94, 4.62], "O69": [10.67, 6.86, 8.58], "O70": [4.23, 4.42, 11.19], "O71": [2.75, 2.14, 4.15], "O72": [1.81, 4.79, 4.79], "Si73": [9.73, 9.84, 8.59], "Si74": [7.65, 4.94, 8.26], "Si75": [3.2, 3.25, 7.83], "Si76": [4.25, 0.46, 8.34], "Si77": [2.5, 7.51, 7.68], "Si78": [9.95, 6.15, 1.97], "Si79": [5.6, 0.52, 5.74], "Si80": [1.34, 0.57, 1.73], "Si81": [8.29, 3.77, 3.19], "Si82": [4.1, 4.13, 1.69], "Si83": [11.12, 9.65, 0.08], "Si84": [11.67, -0.24, 4.31], "Si85": [10.16, 2.16, 5.12], "Si86": [7.5, 7.87, 8.85], "Si87": [8.97, 7.92, 4.28], "Si88": [8.39, 1.69, 1.14], "Si89": [1.3, 5.62, 1.9], "Si90": [1.41, 4.88, 6.36], "Zr91": [2.38, 10.02, 6.02], "Zr92": [6.99, 11.2, 9.65], "Zr93": [3.08, 6.81, 4.72], "Zr94": [0.36, 8.09, 3.58], "Zr95": [11.3, 7.53, 6.87], "Zr96": [6.24, 6.6, 3.38], "Zr97": [5.0, 8.76, 10.14], "Zr98": [8.11, 8.26, 0.83], "Zr99": [10.86, 3.55, 8.13], "Zr100": [7.22, 10.44, 3.47], "Zr101": [1.23, 3.14, 3.44], "Zr102": [5.73, 3.96, 5.52], "Zr103": [11.62, 2.78, 11.2], "Zr104": [4.21, 1.22, 3.32], "Zr105": [3.13, 5.95, 10.06], "Zr106": [11.59, 6.54, 10.23], "Zr107": [6.14, 5.48, 0.19], "Y108": [3.76, 9.4, 2.48]}}, "gap_in_hse06_ev": 5.63, "gap_in_r2scan_ev": 4.43, "levels": [{"charges": "0/−1", "above_valence_edge_in_hse06_ev": 1.08, "below_conduction_edge_in_hse06_ev": 4.55, "above_valence_edge_in_r2scan_ev": 0.33, "notes_on_hse06": ["Here the spin changes on the atoms beside the Y, and hardly on the Y itself."]}], "vertical_levels": [{"from_charge": "0", "to_charge": "−1", "above_valence_edge_in_hse06_ev": 2.84, "below_conduction_edge_in_hse06_ev": 2.79}], "states_in_hse06": [{"charge": "0", "unpaired_electrons": 1, "carriers": "on or beside the defect", "lowest_of_the_charges_tried_at_fermi_levels": "below 1.08 eV", "formation_energy_in_r2scan_ev": 2.05, "bonds_of_the_added_Y": "O at 2.14, O at 2.15, O at 2.24, O at 2.26, O at 2.36, O at 3.00 Å", "atoms_with_most_spin": [{"atom": "O48", "spin": 0.82, "from_the_added_atom_angstrom": 2.2, "bonds": "Zr at 2.06, Y at 2.24 Å"}, {"atom": "O66", "spin": 0.18, "from_the_added_atom_angstrom": 3.7, "bonds": "Zr at 2.08, Zr at 2.18, Zr at 2.21 Å"}], "other_minima": [{"uncorrected_energy_over_this_in_hse06_ev": 0.29, "unpaired_electrons": 1}, {"uncorrected_energy_over_this_in_hse06_ev": 0.58, "unpaired_electrons": 1}], "unpaired_electrons_tried_in_either_method": [1], "starts": {"HSE06": 4, "r²SCAN": 9}, "largest_force_ev_per_angstrom": 0.004, "relaxed_positions_of_atoms_that_moved_over_0.15_angstrom": {"O1": [4.8, 5.5, 4.88], "O2": [3.48, 10.25, 7.94], "O11": [7.03, 9.87, 11.01], "O12": [1.6, 3.3, 7.0], "O15": [2.45, 5.86, 6.71], "O16": [4.55, 2.65, 1.84], "O17": [0.11, 8.47, -0.12], "O19": [3.23, 1.59, 8.41], "O20": [-0.14, 5.16, 6.79], "O25": [2.9, 4.19, 9.02], "O26": [10.38, 9.38, 7.18], "O30": [5.21, 10.92, 2.93], "O31": [6.31, 8.78, 8.52], "O33": [4.2, 3.43, 6.82], "O36": [1.44, 6.66, 8.84], "O42": [4.56, 7.61, 3.57], "O44": [7.74, 1.52, 10.91], "O45": [4.96, 11.2, 9.65], "O48": [3.69, 9.1, 0.22], "O56": [3.32, 8.01, 6.18], "O58": [9.05, 4.26, 8.61], "O61": [8.87, 8.67, 9.13], "O63": [7.28, 7.28, 10.43], "O65": [3.64, 7.45, 8.55], "O66": [4.67, 7.17, 10.71], "O70": [4.23, 4.63, 11.12], "O71": [2.8, 2.22, 4.02], "Si75": [3.01, 3.12, 7.83], "Si77": [2.36, 7.35, 7.51], "Si90": [1.31, 4.74, 6.23], "Zr91": [2.44, 9.9, 5.93], "Zr92": [7.09, 11.32, 9.81], "Zr93": [3.07, 6.65, 4.67], "Zr97": [4.59, 8.99, 9.45], "Zr104": [4.23, 1.26, 3.16], "Zr107": [6.09, 5.71, 0.17], "Y108": [3.88, 9.31, 2.44]}}, {"charge": "−1", "unpaired_electrons": 0, "lowest_of_the_charges_tried_at_fermi_levels": "above 1.08 eV", "formation_energy_in_r2scan_ev": 2.38, "correction_included_in_hse06_ev": 0.1, "bonds_of_the_added_Y": "O at 2.12, O at 2.18, O at 2.19, O at 2.32, O at 2.33 Å", "unpaired_electrons_tried_in_either_method": [0], "starts": {"HSE06": 1, "r²SCAN": 7}, "largest_force_ev_per_angstrom": 0.013, "relaxed_positions_of_atoms_that_moved_over_0.15_angstrom": {"O2": [3.46, 10.31, 7.94], "O11": [7.11, 9.85, 11.2], "O12": [1.63, 3.32, 6.98], "O15": [2.47, 5.88, 6.7], "O17": [0.15, 8.46, -0.11], "O18": [9.76, 9.39, 0.83], "O19": [3.27, 1.63, 8.4], "O25": [2.98, 4.22, 8.97], "O26": [10.4, 9.39, 7.2], "O31": [6.33, 8.97, 8.74], "O33": [4.23, 3.43, 6.74], "O45": [5.0, 11.27, 9.65], "O48": [3.6, 9.25, 0.19], "O56": [3.33, 8.04, 6.2], "O61": [8.88, 8.68, 9.16], "O63": [7.33, 7.24, 10.46], "O65": [3.63, 7.48, 8.58], "O66": [4.75, 7.01, 10.63], "Si75": [3.06, 3.15, 7.79], "Si77": [2.38, 7.36, 7.53], "Si90": [1.33, 4.76, 6.23], "Zr92": [7.1, 11.17, 9.84], "Zr97": [4.44, 9.03, 9.62], "Zr107": [6.11, 5.65, 0.15], "Y108": [3.78, 9.31, 2.3]}}]}